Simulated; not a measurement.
{"formula": "MgZn2Se3", "space_group": "Cc", "property": "point defect", "of": {"defect": "Al on Zn's site", "site": ["Zn", "4a", 0.0019, 0.4172, 0.0005]}, "method": {"name": "DD-RSH-CAM supercell at one k-point, with the atoms held where r²SCAN left them after a search in PBEsol, and corrected for its size", "program": "VASP 6.6.1, with our DFT code for the band gap and the permittivities, and pydefect 0.10.1 for the correction", "known_error": "Seventeen donors' levels were 0.19 eV from measured ones on average, but the six deeper than 0.1 eV were 0.4 off and the worst 1.7."}, "notes": ["Only the nearest neighbours are listed, so longer bonds may be left out.", "A shallow level's depth isn't the hybrid's own, since the model takes its mass and permittivity from the study in r²SCAN.", "The remaining notes are on the crystal's structure and ground state.", "The gap in r²SCAN is typically 20 to 30% too narrow, by our tests."], "values": {"host_band_gap_eV": 3.52, "stable_charges": [1, 0], "transition_levels": [{"charges": "+1/0", "above_valence_band_eV": 3.48, "below_conduction_band_eV": 0.03, "kind": "shallow donor"}]}, "structure": {"cell": {"a": 7.051, "b": 12.238, "c": 7.042, "beta": 109.34}, "sites": [["Mg", "4a", 0, 0.0856, 0], ["Zn", "4a", 0.0007, 0.2527, 0.5005], ["Zn", "4a", 0.0019, 0.4172, 0.0005], ["Se", "4a", 0.37, 0.411, 0.1162], ["Se", "4a", 0.3714, 0.2432, 0.629], ["Se", "4a", 0.3861, 0.0824, 0.1296]], "relaxed_in": "r²SCAN", "starting_structure": "a calculated one from the Alexandria database"}, "ground_state": {"method": "r²SCAN", "program": "our DFT code", "energy_above_hull_meV_per_atom": 13, "magnetic_order": "none"}, "notes_on_the_results": {"notes": ["Charges from +1 to −1 were calculated, in a supercell of 48 atoms whose images lie 10.8 Å apart. There, at one mean-value k-point, away from Γ, VASP relaxed 13 defect structures with PBEsol, and then, with r²SCAN, the best at each charge that the defect held. A relaxation stops, often at its first step in the second functional, once it is predicted to gain under 4 meV more in the first or 8 meV in the second, and that gain is counted. One that runs out of steps may have up to 50 meV left. The size correction (after Kumagai and Oba) uses a static permittivity of 8.4 to 8.5 by axis. Of two sites it is on the one that is lowest at a charge of +1, by 0.00 eV in PBEsol. Its other charges were started only there, and on another site its levels may differ.", "VASP then ran DD-RSH-CAM on three of the defect's structures and on the perfect cell, with the atoms held. Those are the states that were stable in r²SCAN or might become so, and the hybrid hasn't tested any other charge. The valence-band top is the perfect cell's highest level, moved by r²SCAN's step from its k-point to the true top, and the gap of 3.5 eV is DD-RSH-CAM's by our DFT code. DD-RSH-CAM's share of exact exchange falls from 100% at short range to 18% at long range, which is the inverse of the crystal's electronic permittivity, and is half way between at 0.4 Å.", "As the Fermi level rises through the gap, the defect's charge goes from +1 to 0. (+1/0) is shallow: no deeper state of its electron was found, and a hydrogen-like model with a calculated band mass of 0.17 free-electron masses binds it by roughly 0.032 eV. No negative state was found to be stable in the gap (though the crossing (+1/−1) lies only 0.11 eV inside the conduction band).", "Counting from the valence-band top, the study from r²SCAN's energies, in HSE06's gap of 2.8 eV, has (+1/0) shallow, about 0.032 eV from the conduction-band bottom by a hydrogen-like model.", "At a charge of +1, it has 4 Se at 2.41 Å, where Zn had 4 Se at 2.46 Å.", "In DD-RSH-CAM some of the charge is in a band at a charge of 0, so that state is left out.", "These further numbers aren't settled. A state at a charge of 0 isn't counted, since some of the charge is in a band. If it is counted, then by DD-RSH-CAM's own states, at +1, 0 and −1, (+1/0) lies 0.30 eV inside the conduction band. The energy of so spread an electron depends on the cell. At its one k-point, the perfect crystal's lowest empty level lies 0.92 eV above the conduction-band bottom, and the electron gains up to 0.31 eV by exchange with itself."]}, "run_times": {"this_property": ["Our DFT code, r²SCAN DFPT permittivity and Born charges with their ground state (12 atoms, 60 k-points, 5×5×5 k-mesh for the density and further k-points of its own for the field's response): 1.7 min on 16 vCPUs (Intel Xeon).", "Our DFT code, RPA@r²SCAN dielectric matrix at one q-point with its ground state (12 atoms, 3 k-points, 1,196 empty bands, 150 eV screening cutoff): 59 s on 16 vCPUs (AMD EPYC).", "Our DFT code, DD-RSH-CAM single point (12 atoms, 36 k-points): 2.3 min on 16 vCPUs (Intel Xeon).", "Our DFT code, r²SCAN single point (12 atoms, 36 k-points): 13 s on 4 vCPUs (AMD EPYC).", "Our DFT code, HSE06 single point (12 atoms, 36 k-points): 69 s on 16 vCPUs (AMD EPYC).", "Our DFT code, r²SCAN single point with band energies (12 atoms, 4×4×4 k-mesh, bands at 4 k-points): 18 s on 4 vCPUs (AMD EPYC).", "Our DFT code, r²SCAN DFPT Γ-point phonons, permittivity and Born charges with their ground state (12 atoms, 60 k-points, 5×5×5 k-mesh for the density and further k-points of its own for the field's response): 1.8 min on 16 vCPUs (AMD EPYC).", "pydefect, finite-size charge corrections, 14 runs: 2 to 4 s each on 4 vCPUs (AMD EPYC), summing to 41 s.", "Its runs, timed or not, include those on the perfect crystal, and the semilocal search for the defect's structures."]}}